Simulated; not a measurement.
{"formula": "U(C2O4)2·2H2O", "space_group": "C2/c", "property": "effective masses", "method": {"name": "r²SCAN+rVV10 without spin–orbit coupling or phonons, as the bare bands' conductivity masses, averaged over each edge's carriers at 300 K", "program": "The DFT code and BoltzTraP2 26.3.1"}, "notes": ["The layers lie in the bc plane.", "A carrier's mass is the harmonic mean over directions.", "The distance to the next band is the least at one k-point, among the states within 0.1 eV of the edge.", "A density-of-states mass is that of one band with both spins which would hold as many carriers.", "The moments are held in their order, which a real crystal may have lost at 300 K. Another order, even of nearly the same energy, can halve or double a heavy mass.", "Values are capped at 50 mₑ. A heavier mass is only rough, and the interpolation's noise can make it far too light.", "In reality an actinide's 5f bands are much changed by spin–orbit coupling and by correlation, which are left out, so the figures for any edge that is made of them are only a rough guide.", "Coordinates of k are in the reciprocal axes of the conventional cell.", "The remaining notes are on the crystal's structure and ground state.", "A partly filled 5f shell has several states in r²SCAN, and a calculation can end in one that is up to 0.1 eV per atom above the lowest, with another gap and another ranking of the magnetic orders.", "The ground state's moments on uranium are the spins alone, without the orbital moments that spin–orbit coupling brings. The real moments on uranium, and their order, may be quite different, or they may vanish.", "r²SCAN puts the filled 5f levels of uranium too high and the empty ones too low, so the real gap may be much wider than r²SCAN's, as it was by 1.5 to 2 eV in our tests of three dioxides.", "With spin–orbit coupling a gap in r²SCAN+rVV10 is usually too narrow, so it needn't be nearer the real one than the gap without.", "r²SCAN+rVV10 can choose the wrong magnetic order, or give one to a crystal that really has none."], "caution": "Some of these results are doubtful; see the notes after them.", "structure": {"cell": {"a": 9.986, "b": 8.456, "c": 9.539, "beta": 89.85}, "sites": [["U", "4e", 0, 0.2458, 0.25], ["H", "8f", 0.2117, 0.1332, 0.7699], ["H", "8f", 0.2055, 0.2559, 0.6443], ["C", "8f", 0.0531, 0.4558, 0.5418], ["C", "8f", 0.067, 0.0337, 0.9749], ["O", "8f", 0.0912, 0.325, 0.4952], ["O", "8f", 0.0938, 0.4773, 0.1508], ["O", "8f", 0.1063, 0.0139, 0.3564], ["O", "8f", 0.1252, 0.1278, 0.0545], ["O", "8f", 0.2462, 0.2732, 0.2711]], "relaxed_in": "r²SCAN+rVV10", "starting_structure": "a measured one from the Crystallography Open Database"}, "values": {"electron_mass_mₑ": 8.1, "electron_masses_by_direction_mₑ": {"along c": 4.7, "along b": 6.5, "along a": "over 50"}, "electron_mass_within_layers_mₑ": 5.5, "electron_density_of_states_mass_mₑ": 6.7, "effective_density_of_conduction_states_at_300_K_per_cm3": 4.3e+20, "conduction_bottom_at": "Γ", "distance_to_the_next_conduction_band_of_its_spin_eV": 0.0, "distance_to_the_conduction_bottom_of_the_other_spin_eV": 0.94, "hole_mass_mₑ": 41, "hole_masses_by_direction_mₑ": {"at 3° from c": 20, "along b": "over 50", "at 3° from the normal to the bc plane": "over 50"}, "hole_mass_within_layers_mₑ": 29, "hole_density_of_states_mass_mₑ": 17, "effective_density_of_valence_states_at_300_K_per_cm3": 1.8e+21, "valence_top_at": "zone-boundary point k = (1, 0, 0)", "distance_to_the_next_valence_band_of_its_spin_eV": 0.0, "distance_to_the_valence_top_of_the_other_spin_eV": 1.73}, "ground_state": {"method": "r²SCAN+rVV10", "program": "dft", "energy_above_hull_meV_per_atom": 60, "magnetic_order": "ferromagnetic", "kind_of_order_is_decided_in_this_method": false}, "notes_on_the_results": {"notes": ["The conduction band comes within 0.02 eV of its bottom at the zone-boundary point k = (1, 0, 0) too.", "Electrons, whose edge lies at Γ: 4.74 mₑ along c, 6.47 along b and 380 along a, with a harmonic mean of 8.15. Within the layers the mass runs from 4.74 mₑ along c to 6.47 along b, with a harmonic mean of 5.47. Their band comes within 0.02 eV of that edge at the zone-boundary point k = (1, 0, 0), where the gap counts as direct. Their density-of-states mass, that of one band with both spins which would hold as many carriers as all their valleys do, is 6.67 mₑ. At the edge's own wavevector, the next band of its spin lies 0.15 eV higher. Among the states within 0.1 eV of the edge, that vertical distance falls to zero. The other spin's edge lies about 0.94 eV higher.", "Holes, whose edge lies at the zone-boundary point k = (1, 0, 0): 19.5 mₑ at 3° from c, 54 along b and 340 at 3° from the normal to the bc plane, with a harmonic mean of 41.1. Within the layers the mass runs from 19.5 mₑ along c to 54 along b, with a harmonic mean of 28.6, or 28.1 with the heavier counted as 50. Their density-of-states mass, that of one band with both spins which would hold as many carriers as all their valleys do, is 17.1 mₑ. At the edge's own wavevector, the next band of its spin lies 0.09 eV lower. Among the states within 0.1 eV of the edge, that vertical distance falls to zero. The other spin's edge lies about 1.73 eV lower.", "HSE06 puts the valence top at Γ, so the holes' masses may differ from these.", "The gap of these bands, 0.92 eV, is well under HSE06's, 3.17, so their edges may be other states than the real ones, or have other shapes.", "The remaining notes are on the crystal's structure and ground state.", "The magnetic order is undecided, since the lowest states are too close to rank with confidence.", "The gap depends on the order: in r²SCAN+rVV10 and on the same k-points, another state, with opposed spins and no net moment, has a gap that is 0.13 eV wider."], "on_the_method": {"known_error": "We have no test on magnets or on bands as narrow as its electrons' and holes', whose masses depend strongly on the functional, and whose real carriers often hop as small polarons."}}, "run_times": {"this_property": ["r²SCAN+rVV10 single point with band energies, 4 runs (38 atoms, 100 k-points, spin-polarised): from 94 s (bands at 44 k-points) to 3.4 min (bands at 320 k-points) on 16 vCPUs (AMD EPYC), summing to 11 min.", "BoltzTraP2, band interpolation and Boltzmann transport (38 atoms, 9 bands, 274 irreducible k-points): 4 s on 4 vCPUs (AMD EPYC).", "Together these used 2.9 vCPU-hours."]}}